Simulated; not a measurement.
{"formula": "NbFeP2", "space_group": "Pnma", "property": "magnetic ground state among collinear orders", "method": {"name": "r²SCAN", "program": "dft", "known_error": "On metals of V to Ni other than oxides and halides in our tests, it told rightly whether a magnet has a net moment or is an antiferromagnet in 82 of 96, made strong magnets' net moments 14% too large on average, and gave moments to 13 of 22 that have no magnetic order. Its competing phases and elements may have used any of our builds. Put on one zero, their energies agreed within 0.13 meV per atom in nine of ten, but about one magnetic run in fifty ended in another state."}, "notes": ["The moments are spins alone, and a site's is that within a sphere whose radius is about 0.4 of its atom's shortest bond.", "Moments that are too large can reverse the polarisation's sign, as they do in iron.", "r²SCAN puts the magnetic metals Cr, Fe and Co too low in energy beside many of their compounds, so one that has been made can seem unstable, most of all where that element is among its competing phases.", "In our tests r²SCAN made most magnetic metals' net moments too large, a few by over half. A weak moment can be several times too large, and even a large one may not be real."], "caution": "Some of these results are doubtful; see the notes after them.", "values": {"magnetic_order": "ferromagnetic", "kind_of_order_is_decided_in_this_method": true, "net_moment_μB_per_formula_unit": 1.83, "magnetisation_T": 0.38, "site_moments_μB": {"Nb": -0.03, "Fe": 1.96}, "spin_polarisation_at_fermi_level_percent": -37, "list_of_orders": [{"order": "parallel spins", "energy_meV_per_magnetic_atom": 0}, {"order": "spins opposed in none of the Fe–Fe pairs at 2.62 Å and half at 4.96 Å", "energy_meV_per_magnetic_atom": 9.4}, {"order": "spins opposed in none of the Fe–Fe pairs at 2.62 Å and all at 4.96 Å", "energy_meV_per_magnetic_atom": 47}, {"order": "spins opposed in all of the Fe–Fe pairs at 2.62 Å and half at 4.96 Å", "energy_meV_per_magnetic_atom": 101}]}, "structure": {"cell": {"a": 5.497, "b": 3.3, "c": 12.308}, "sites": [["Nb", "4c", 0.0109, 0.25, 0.1701], ["Fe", "4c", 0.0122, 0.25, 0.4176], ["P", "4c", 0.1448, 0.25, 0.6918], ["P", "4c", 0.1981, 0.25, 0.9622]], "relaxed_in": "r²SCAN", "starting_structure": "a calculated one from the Alexandria database"}, "ground_state": {"method": "r²SCAN", "program": "dft", "energy_above_hull_meV_per_atom": 80}, "notes_on_the_results": {"notes": ["By their coarse meshes of k-points, the list's energies can be several meV off.", "The polarisation is averaged over about 0.1 eV, and is negative since it favours the minority spin.", "This is the lowest state found from 16 collinear starts. The list's distances and energies, per Fe, are from rougher runs with fewer k-points, on the structure relaxed from parallel spins. With the two compared states relaxed and with the full k-points, the best other state lies 7.7 meV per Fe higher. The list leaves out further states, from +110 up."]}}